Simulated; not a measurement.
{"formula": "Ti3TaFe", "space_group": "C2/m", "property": "plasma frequency and Fermi velocity", "method": {"name": "r²SCAN", "program": "The DFT code and BoltzTraP2 26.3.1", "known_error": "In our tests on 28 metals, its plasma frequencies missed the measured ones by 13% in the median and were mostly too high, most of all in the magnets Fe and FeSn, at 1.7 and 2.6 times the measured."}, "notes": ["BoltzTraP2 interpolated the bands from 3904 irreducible k-points. The sums over the Fermi surface are at 300 K, without spin–orbit coupling. The plasma frequency is Drude's, unscreened. All electrons are taken to have one mean free path λ, which isn't calculated. Correlations that make electrons heavier are left out.", "These are the figures of the magnetic order that is given, and can change much with that order.", "The remaining notes are on the crystal's structure and ground state.", "r²SCAN puts the magnetic metals Cr, Fe and Co too low in energy beside many of their compounds, so one that has been made can seem unstable, most of all where that element is among its competing phases.", "r²SCAN can give a metal moments that are too large, or that the real one lacks, and can choose the wrong order."], "caution": "The crystal's structure or ground state is in some doubt; see the notes after the results.", "structure": {"cell": {"a": 15.668, "b": 3.027, "c": 6.796, "beta": 102.74}, "sites": [["Ti", "4i", 0.0028, 0, 0.214], ["Ti", "4i", 0.1861, 0, 0.8813], ["Ti", "4i", 0.2004, 0, 0.3277], ["Ta", "4i", 0.4016, 0, 0.452], ["Fe", "4i", 0.4005, 0, 0.9441]], "relaxed_in": "r²SCAN", "starting_structure": "a calculated one from the Alexandria database"}, "values": {"plasma_frequency_eV": 2.88, "rms_fermi_velocity_1e5_m_per_s": 2.1, "resistivity_times_mean_free_path_1e-16_ohm_m2": 13.9, "lowest_plasma_frequency_eV": 1.87, "highest_plasma_frequency_eV": 4.16, "resistivity_times_mean_free_path_along_best_axis_1e-16_ohm_m2": 7.36, "resistivity_times_mean_free_path_along_worst_axis_1e-16_ohm_m2": 28.2}, "ground_state": {"method": "r²SCAN", "program": "dft", "energy_above_hull_meV_per_atom": 73, "magnetic_order": "antiferromagnetic", "kind_of_order_is_decided_in_this_method": false}, "notes_on_the_results": {"notes": ["The plasma frequency is 4.16 eV along b, 2.03 at 12° from the normal to the ab plane and 1.87 at 12° from a, with a root mean square of 2.88. On their own k-mesh, these sums have 1.13 states per eV and atom at the Fermi level.", "The resistivity times λ is 7.36 × 10⁻¹⁶ Ω m² along b, 22.4 at 10° from the normal to the ab plane and 28.2 at 10° from a, with a harmonic mean of 13.9.", "The remaining notes are on the crystal's structure and ground state.", "The magnetic order is undecided, since the lowest states are too close to rank with confidence."]}, "run_times": {"this_property": ["r²SCAN single point with band energies, 23 runs (20 atoms, 324 k-points, spin-polarised): from 74 s (bands at 355 k-points) to 2.2 min (bands at 320 k-points) on 16 vCPUs, summing to 37 min.", "BoltzTraP2, band interpolation and Boltzmann transport, 4 runs (20 atoms): from 5 s (38 bands, 72 irreducible k-points) to 18 s (40 bands, 1,323 irreducible k-points) on 4 vCPUs (AMD EPYC), summing to 36 s.", "BoltzTraP2, band interpolation and Boltzmann transport (20 atoms, 40 bands, 3,904 irreducible k-points): 75 s on 32 vCPUs (AMD EPYC).", "Together these used 11 vCPU-hours."]}}